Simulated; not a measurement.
{"what": "Decomposition of cyclo[C(CH3)(SiCl3)CHCHCHCH] in the gas", "formula": "SiC6H7Cl3", "abbreviations": {"MeCp": "methylcyclopentadienyl, C6H7"}, "about": "The first step by which one uncharged molecule falls into two, in the gas, which competes with atomic layer deposition. Routes of several steps, chains of radicals, reactions between molecules and those on surfaces weren't searched, and any of them can be far faster. The molecule is a precursor, a co-reactant or a possible by-product of a cycle that deposits a conductor, and may never have been made. Formulas show which atoms are joined, and no multiple bonds.", "method": {"program": "The DFT code, in Gaussian basis sets, with all electrons and scalar relativity (X2C), but for the values that are marked as in plane waves.", "search": "The learned potential OrbMol-v2 searched each species' shapes, conformers and spins. It also ranked the breaking of every bond outside a ring, and the usual eliminations, in which an atom or group moves through a ring of up to six to another that then leaves. It sought the saddles of up to six with low products. DFT followed the loss of each ligand from a metal, and what the potential found likeliest of the rest. Retro-ene steps, those that break two bonds of a ring, and most within one alkyl group weren't searched.", "structures": "The lowest few forms of each low spin, and the saddles, were relaxed in PBE0-D3(BJ), which also gave the harmonic vibrations. That used x2c-TZVPPall on C and H, and the energies' basis on other atoms.", "energies": "Single points on those structures, each with a search for lower electronic states, in x2c-TZVPPall (quadruple zeta from K on) with added diffuse functions, and with no counterpoise correction. Open shells are unrestricted, and so is a singlet where that lowers it. Each species has the spin that is lowest in ωB97M-V, which is the main method, and a saddle has the molecule's. ωB97M(2) is a double hybrid, which can fail badly for a partly filled d shell.", "CCSD(T)": "On restricted Hartree–Fock orbitals, in x2c-TZVPPall, plus MP2's change on going to x2c-QZVPPall with added diffuse functions. Hf to Hg instead have cc-pwCVTZ-PP and cc-pwCVQZ-PP, with core potentials. The valence is correlated, with any shells just under it. It isn't extrapolated to a complete basis.", "plane_waves": "Four functionals that are used on metals' surfaces are shown for comparison, and enter no rate. They are PAW single points on the same structures and spins, with 10 Å or more between periodic images, and cutoffs centred on 510 or 570 eV. RPBE has no dispersion, and optB88-vdW is close kin to rev-vdW-DF2, so their agreement shows little.", "thermal_terms": "An ideal gas of rigid rotors with unscaled harmonic vibrations, in one conformer. The entropy of modes under about 100 cm⁻¹ is damped by Grimme's formula. All the methods share these terms, and the spin–orbit shift.", "charges_and_bond_orders": "Intrinsic charges come from the DFT code's own form of intrinsic atomic orbitals, and bond orders are Wiberg–Mayer indices in similar orbitals.", "rates": "A channel with a saddle has transition-state theory's rate, with no tunnelling. One without is a rough ceiling, as no path was calculated: the equilibrium constant, times the rate at which its products would rejoin at every collision of hard spheres 5 Å across. That ceiling and kT/h cap every channel. A barrier to rejoining, a change of spin or the need to line up can make the real rate lower by powers of ten. Each is then slowed to 100 Pa of N2 by Lindemann and Hinshelwood's formula, with strong collisions and harmonic states. They're forward rates alone, and an error of 10 kJ/mol changes one 8-fold at 300 °C. The shared entropies' error can be tenfold too, and isn't in the spread."}, "check_against_measurements": "On 36 measured main-group bond enthalpies (nearly all to H, halogens or alkyls, and none of them to Ga or In), ωB97M-V is off by a mean of 10 kJ/mol (3.1%), and passes the marks that were set beforehand. A check on 9 measured activation energies (of β-hydride elimination from alkyls of B, Al and Ga, and of the decay of SiH4, Si2H6 and GeH4) missed its marks, as only 5 gave a saddle in PBE0. With ωB97M-V added for such saddles, 9 of the same cases give one, and ωB97M-V is off by a mean of 10 kJ/mol (6.3%), and most on Si2H6, whose saddle lies under its products. Its changes between like molecules are 83% off, and too few are clear for a verdict. Those had too few cases like this molecule's fastest channel to check it. Against 5 measured rates of silanes' and aluminium alkyls' eliminations at high pressure, the rates were off by a mean factor of 18.1 in ωB97M-V, 19.8 in PBE0-D3(BJ) and 86.0 in r²SCAN-D4. As free-energy barriers, in ωB97M-V, 8 differences between them of over 0.2 eV (0.68 on average) were 29% off, and 100% had the right sign. So ωB97M-V missed our pass mark (tenfold, with differences under 50% off and 85% right in sign). No transition metal's rate was checked, nor the slowing at low pressure.", "searched": {"starts_of_the_molecule": 16, "channels_ranked_by_the_learned_potential": 11, "saddles_sought": 1, "saddles_that_it_found": 1}, "doubts": ["A molecule with a ring or a multiple bond often falls apart fastest by a shift of hydrogen, a retro-ene step or its ring's opening, which the total lacks."], "channels": [{"reaction": "cyclo[C(CH3)(SiCl3)CHCHCHCH] → MeCp + SiCl3", "how": "a covalent bond breaks", "products_less_the_molecule": {"enthalpy_at_298_K_kJ_per_mol": {"ωB97M-V": 301.7, "PBE0-D3(BJ)": 280.2, "r²SCAN-D4": 262.4, "ωB97M(2)": 309.3, "CCSD(T)": 305.5}, "agreement": "They agree on its sign, and span 47 kJ/mol, or 16% of ωB97M-V's.", "the_same_in_plane_waves": {"rev-vdW-DF2": 267.2, "r²SCAN+rVV10": 264.6, "optB88-vdW": 266.6, "RPBE": 210.6}, "PBE0-D3(BJ)_entropy_at_298_K_and_1_bar_J_per_mol_K": 205}, "ceiling_on_the_forward_rate_at_300_°C": {"log10_per_s_in_100_Pa_of_N2": {"ωB97M-V": -7.0, "PBE0-D3(BJ)": -5.0, "r²SCAN-D4": -3.4, "ωB97M(2)": -7.7, "CCSD(T)": -7.3}, "in_ωB97M-V": {"at_high_pressure": {"log10_per_s": -7.0, "Arrhenius_energy_kJ_per_mol": 300, "log10_of_the_prefactor_per_s": 20.4}, "log10_of_the_share_of_10_Pa_of_this_reactant_that_this_step_alone_would_split_at_equilibrium": -6.3}}}, {"reaction": "cyclo[C(CH3)(SiCl3)CHCHCHCH] → cyclo[C(SiCl3)CHCHCHCH] + CH3", "how": "a covalent bond breaks", "products_less_the_molecule": {"enthalpy_at_298_K_kJ_per_mol": {"ωB97M-V": 301.2, "PBE0-D3(BJ)": 292.1, "r²SCAN-D4": 264.9, "ωB97M(2)": 308.0, "CCSD(T)": 300.1}, "agreement": "They agree on its sign, and span 43 kJ/mol, or 14% of ωB97M-V's.", "the_same_in_plane_waves": {"rev-vdW-DF2": 294.9, "r²SCAN+rVV10": 267.9, "optB88-vdW": 286.6, "RPBE": 243.2}, "PBE0-D3(BJ)_entropy_at_298_K_and_1_bar_J_per_mol_K": 178}, "ceiling_on_the_forward_rate_at_300_°C": {"log10_per_s_in_100_Pa_of_N2": {"ωB97M-V": -8.1, "PBE0-D3(BJ)": -7.3, "r²SCAN-D4": -4.8, "ωB97M(2)": -8.8, "CCSD(T)": -8.0}, "in_ωB97M-V": {"at_high_pressure": {"log10_per_s": -8.1, "Arrhenius_energy_kJ_per_mol": 300, "log10_of_the_prefactor_per_s": 19.2}, "log10_of_the_share_of_10_Pa_of_this_reactant_that_this_step_alone_would_split_at_equilibrium": -7.1}}}, {"reaction": "cyclo[C(CH3)(SiCl3)CHCHCHCH] → cyclo[C(CH2)CHCHCHCH] + SiHCl3", "how": "H moves from C to Si through a ring of 4 atoms, and the bond between that Si and C breaks", "products_less_the_molecule": {"enthalpy_at_298_K_kJ_per_mol": {"ωB97M-V": 138.5, "PBE0-D3(BJ)": 143.4, "r²SCAN-D4": 131.2, "ωB97M(2)": 138.4, "CCSD(T)": 129.6}, "agreement": "They agree on its sign, and span 14 kJ/mol, or 10% of ωB97M-V's.", "the_same_in_plane_waves": {"rev-vdW-DF2": 120.2, "r²SCAN+rVV10": 134.0, "optB88-vdW": 118.0, "RPBE": 74.2}, "PBE0-D3(BJ)_entropy_at_298_K_and_1_bar_J_per_mol_K": 171}, "saddle": {"notes": "It's the lowest of 16 tries with the learned potential, refined in PBE0-D3(BJ). Only the potential's own saddle, which lies close by, was followed downhill to both sides.", "over_the_molecule": {"enthalpy_at_298_K_kJ_per_mol": {"ωB97M-V": 342.7, "PBE0-D3(BJ)": 323.2, "r²SCAN-D4": 311.0, "ωB97M(2)": 346.2, "CCSD(T)": 342.7}, "agreement": "They agree on its sign, and span 35 kJ/mol, or 10% of ωB97M-V's.", "the_same_in_plane_waves": {"rev-vdW-DF2": 298.4, "r²SCAN+rVV10": 312.5, "optB88-vdW": 300.3, "RPBE": 295.2}, "PBE0-D3(BJ)_entropy_at_298_K_and_1_bar_J_per_mol_K": -5}, "in_PBE0-D3(BJ)": {"imaginary_wavenumber_cm⁻¹": 464, "breaking": [{"bond": "C–H", "length_Å": 1.672, "PBE0_order": 0.19}, {"bond": "Si–C", "length_Å": 2.411, "PBE0_order": 0.21}], "forming": [{"bond": "Si–H", "length_Å": 1.538, "PBE0_order": 0.52}], "atoms_Å": "C 0.000 0.000 0.000; H 0.652 -0.114 -0.859; H 0.767 1.468 0.229; H 0.417 -0.275 0.962; C -1.378 -0.008 -0.178; Si -0.559 2.238 0.127; Cl 0.224 3.178 -1.538; Cl -2.513 2.868 -0.070; Cl -0.243 2.854 2.073; C -2.369 -0.245 0.858; H -2.163 -0.278 1.918; C -3.560 -0.423 0.238; H -4.502 -0.633 0.723; C -3.376 -0.296 -1.194; H -4.161 -0.398 -1.929; C -2.071 -0.040 -1.455; H -1.605 0.106 -2.418"}}, "forward_rate_at_300_°C": {"log10_per_s_in_100_Pa_of_N2": {"ωB97M-V": -18.6, "PBE0-D3(BJ)": -16.8, "r²SCAN-D4": -15.7, "ωB97M(2)": -18.9, "CCSD(T)": -18.5}, "in_ωB97M-V": {"at_high_pressure": {"log10_per_s": -18.6, "Arrhenius_energy_kJ_per_mol": 345, "log10_of_the_prefactor_per_s": 12.9}, "log10_of_the_share_of_10_Pa_of_this_reactant_that_this_step_alone_would_split_at_equilibrium": -0.1}}}], "these_channels_together": {"conditions": "10 Pa of the vapour in 100 Pa of N2. In ωB97M-V at 300 °C the fastest is cyclo[C(CH3)(SiCl3)CHCHCHCH] → MeCp + SiCl3, which has only a ceiling. It's for single molecules, with no oligomer counted.", "fastest_of_them_at_300_°C": "the same in every method", "log10_of_the_ceiling_on_the_forward_rate_per_s": {"100 °C": {"ωB97M-V": -21.7, "PBE0-D3(BJ)": -18.7, "r²SCAN-D4": -16.2, "ωB97M(2)": -22.7, "CCSD(T)": -22.1}, "200 °C": {"ωB97M-V": -12.8, "PBE0-D3(BJ)": -10.4, "r²SCAN-D4": -8.4, "ωB97M(2)": -13.6, "CCSD(T)": -13.1}, "300 °C": {"ωB97M-V": -7.0, "PBE0-D3(BJ)": -5.0, "r²SCAN-D4": -3.4, "ωB97M(2)": -7.7, "CCSD(T)": -7.3}, "400 °C": {"ωB97M-V": -2.9, "PBE0-D3(BJ)": -1.3, "r²SCAN-D4": 0.1, "ωB97M(2)": -3.5, "CCSD(T)": -3.2}}, "spread_across_methods_in_powers_of_ten": {"100 °C": 6.5, "200 °C": 5.2, "300 °C": 4.3, "400 °C": 3.6}, "°C_at_which_the_ceiling_on_the_forward_rate_reaches_0.01_per_s": {"ωB97M-V": 425, "PBE0-D3(BJ)": 380, "r²SCAN-D4": 335, "ωB97M(2)": 445, "CCSD(T)": 435}, "°C_at_which_cyclo[C(CH3)(SiCl3)CHCHCHCH] → MeCp + SiCl3_alone_would_split_1%_of_10_Pa_of_its_reactant_at_equilibrium": {"ωB97M-V": 565, "PBE0-D3(BJ)": 505, "r²SCAN-D4": 455, "ωB97M(2)": 585, "CCSD(T)": 575}}, "species": [{"species": "cyclo[C(CH3)(SiCl3)CHCHCHCH]", "spin_in_ωB97M-V": "singlet", "in_PBE0-D3(BJ)": {"bond_lengths_Å": {"C–H": [1.08, 1.09], "C–C": [1.35, 1.45, 1.49, 1.53], "Si–C": [1.89], "Si–Cl": [2.03, 2.05]}, "dipole_moment_D": 2.07, "highest_filled_level_eV": -6.84, "orbital_gap_eV": 5.6, "zero_point_energy_kJ_per_mol": 309.0, "entropy_at_298_K_J_per_mol_K": 436, "atoms_Å": "C 0.000 0.000 0.000; H 0.673 0.335 -0.790; H 0.415 0.310 0.959; H -0.041 -1.090 -0.021; C -1.409 0.554 -0.200; Si -1.370 2.443 -0.167; Cl -0.121 3.128 -1.634; Cl -3.186 3.313 -0.421; Cl -0.603 3.079 1.620; C -2.424 0.187 0.825; H -2.261 0.285 1.889; C -3.543 -0.240 0.205; H -4.461 -0.544 0.690; C -3.332 -0.219 -1.227; H -4.068 -0.506 -1.965; C -2.083 0.221 -1.485; H -1.619 0.348 -2.453"}}, {"species": "MeCp", "spin_in_ωB97M-V": "doublet", "in_PBE0-D3(BJ)": {"bond_lengths_Å": {"C–H": [1.08, 1.09], "C–C": [1.35, 1.38, 1.41, 1.45, 1.46, 1.48]}, "atoms_Å": "C 0.000 0.000 0.000; H 0.446 0.921 -0.373; H -1.075 0.029 -0.204; H 0.399 -0.838 -0.580; C 0.255 -0.192 1.443; C 0.974 0.672 2.300; H 1.438 1.600 2.006; C 0.967 0.113 3.557; H 1.430 0.522 4.445; C 0.223 -1.146 3.503; H 0.053 -1.803 4.343; C -0.203 -1.323 2.229; H -0.781 -2.150 1.843"}}, {"species": "SiCl3", "spin_in_ωB97M-V": "doublet", "in_PBE0-D3(BJ)": {"bond_lengths_Å": {"Si–Cl": [2.04]}, "atoms_Å": "Cl 0.000 0.000 0.000; Si -0.946 -0.781 -1.634; Cl -1.088 -2.809 -1.432; Cl -2.818 0.021 -1.785"}}, {"species": "CH3", "spin_in_ωB97M-V": "doublet", "in_PBE0-D3(BJ)": {"bond_lengths_Å": {"C–H": [1.08]}, "atoms_Å": "C 0.000 0.000 0.000; H 0.208 0.568 0.894; H -0.318 -1.029 0.076; H 0.110 0.460 -0.970"}}, {"species": "cyclo[C(SiCl3)CHCHCHCH]", "spin_in_ωB97M-V": "doublet", "in_PBE0-D3(BJ)": {"bond_lengths_Å": {"Si–Cl": [2.04], "Si–C": [1.81], "C–C": [1.36, 1.38, 1.43, 1.46], "C–H": [1.08]}, "atoms_Å": "Cl 0.000 0.000 0.000; Si -1.257 -0.232 1.589; Cl -3.148 -0.538 0.882; Cl -0.729 -1.930 2.592; C -1.173 1.230 2.661; C -1.904 1.448 3.866; H -2.613 0.758 4.303; C -1.551 2.728 4.410; H -1.950 3.152 5.318; C -0.635 3.288 3.575; H -0.158 4.251 3.685; C -0.393 2.356 2.476; H 0.288 2.526 1.654"}}, {"species": "cyclo[C(CH2)CHCHCHCH]", "spin_in_ωB97M-V": "singlet", "in_PBE0-D3(BJ)": {"bond_lengths_Å": {"C–H": [1.08], "C–C": [1.34, 1.35, 1.47]}, "atoms_Å": "C 0.000 0.000 0.000; H 0.631 -0.708 0.524; H 0.177 0.136 -1.060; C -0.958 0.679 0.636; C -1.875 1.660 0.051; H -1.878 1.952 -0.988; C -2.681 2.106 1.033; H -3.470 2.838 0.933; C -2.323 1.437 2.288; H -2.811 1.609 3.237; C -1.302 0.590 2.058; H -0.804 -0.052 2.769"}}, {"species": "SiHCl3", "spin_in_ωB97M-V": "singlet", "in_PBE0-D3(BJ)": {"bond_lengths_Å": {"Si–Cl": [2.03], "Si–H": [1.47]}, "atoms_Å": "Cl 0.000 0.000 0.000; Si 0.128 -0.634 -1.925; H -1.222 -0.809 -2.472; Cl 1.119 -2.404 -1.990; Cl 1.131 0.745 -3.026"}}], "relaxed_again_in_plane_waves": {"method": "From the same search, relaxed in rev-vdW-DF2 with the spin held, and with vibrations by finite differences. Its entropy is harmonic, at 1 bar, with softer modes raised to 50 cm⁻¹.", "species": [{"species": "cyclo[C(CH3)(SiCl3)CHCHCHCH]", "in_rev-vdW-DF2": {"spin": "singlet", "entropy_at_298_K_J_per_mol_K": 449, "wavenumbers_cm⁻¹_(imaginary_as_negative)": "51 92 112 130 166 174 204 215 246 254 321 358 503 550 565 580 592 717 729 803 805 853 916 923 947 1002 1048 1063 1073 1160 1181 1275 1353 1377 1446 1446 1462 1558 2950 3020 3028 3109 3118 3132 3138"}}]}, "run_times": ["search over shapes, conformers and spins, with the learned potential OrbMol-v2, 7 runs (4 to 17 atoms): 15 to 40 s each on 4 vCPUs (AMD EPYC, Intel Xeon).", "rev-vdW-DF2 relaxations and vibrations in plane waves, in the DFT code (17 atoms): 1,186 s on 8 vCPUs (AMD EPYC).", "single points in four functionals in plane waves, in the DFT code, 9 runs (4 to 17 atoms): 64 to 252 s each on 8 vCPUs (AMD EPYC).", "PBE0-D3(BJ) relaxations and vibrations, in the DFT code, 2 runs (13 to 17 atoms): 112 to 250 s each on 8 vCPUs (AMD EPYC).", "single points in four functionals, with PBE0's charges and bond orders, in the DFT code, 3 runs (13 to 17 atoms): 90 to 183 s each on 8 vCPUs (AMD EPYC).", "survey of the ways to fall apart, with the learned potential OrbMol-v2 (17 atoms): 60 s on 4 vCPUs (AMD EPYC).", "CCSD(T) in a triple-zeta basis, and MP2 in a quadruple-zeta one, in the DFT code, 4 runs (12 to 17 atoms): 19 to 656 s each on 16 vCPUs (AMD EPYC).", "PBE0-D3(BJ) relaxations and vibrations, in the DFT code, 5 runs (4 to 13 atoms): 8 to 81 s each on 4 vCPUs (AMD EPYC).", "single points in four functionals, with PBE0's charges and bond orders, in the DFT code, 5 runs (4 to 13 atoms): 8 to 61 s each on 4 vCPUs (AMD EPYC).", "CCSD(T) in a triple-zeta basis, and MP2 in a quadruple-zeta one, in the DFT code, 2 runs (4 to 5 atoms): 9 to 26 s each on 8 vCPUs (AMD EPYC).", "CCSD(T) in a triple-zeta basis, and MP2 in a quadruple-zeta one, in the DFT code (4 atoms): 4 s on 4 vCPUs (AMD EPYC).", "CCSD(T) in a triple-zeta basis, and MP2 in a quadruple-zeta one, in the DFT code, in which at least one calculation stopped for want of memory (13 atoms): 192 s on 16 vCPUs (AMD EPYC).", "CCSD(T) in a triple-zeta basis, and MP2 in a quadruple-zeta one, in the DFT code (13 atoms): 692 s on 32 vCPUs (AMD EPYC).", "search for a saddle point, with the learned potential OrbMol-v2 (17 atoms): 239 s on 4 vCPUs (AMD EPYC).", "PBE0-D3(BJ) saddle search and vibrations, in the DFT code (17 atoms): 163 s on 8 vCPUs (AMD EPYC)."]}